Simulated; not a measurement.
{"formula": "BaGaF6", "space_group": "R-3m", "property": "magnetic ordering temperature, exchange couplings and magnons", "method": {"name": "r²SCAN linear response, with a classical Monte Carlo", "program": "The DFT code and UppASD 6.0.2"}, "notes": ["These values belong to the calculated collinear order, which may well not be the real one, and another order would have others.", "The spins are turned slightly, with all the electrons free to relax, and the energy is mapped on E = −Σ J e·e over pairs of unit vectors, so a positive J favours parallel spins.", "The Curie–Weiss temperature is much rougher than an ordering temperature, and can have the wrong sign where couplings compete.", "A coupling's neighbours are the number of such pairs that an atom of its first site has, on average.", "The remaining notes are on the crystal's structure and ground state.", "r²SCAN can give a metal moments that are too large, or that the real one lacks, and can choose the wrong order."], "caution": "Some of these results are doubtful; see the notes after them.", "structure": {"cell": {"a": 7.328, "c": 7.281}, "sites": [["Ba", "3a", 0, 0, 0], ["Ga", "3b", 0, 0, 0.5], ["F", "18h", 0.1175, 0.8825, 0.6585]], "relaxed_in": "r²SCAN", "starting_structure": "a calculated one from the Alexandria database"}, "values": {"curie_temperature_K": 92, "mean_field_temperature_K": 161, "curie_weiss_temperature_K": 161, "model_keeps_the_order": true, "magnon_bandwidth_meV": 922, "spin_wave_stiffness_meV_Å2": 326, "exchange_stiffness_pJ_per_m": 1.2, "mean_spins_with_what_they_induce_μB": {"F": 0.17}, "chief_couplings": [{"pair": "F–F", "distance_Å": 2.58, "neighbours": 2, "J_meV": 8.7}, {"pair": "F–F", "distance_Å": 2.75, "neighbours": 2, "J_meV": 12.4}, {"pair": "F–F", "distance_Å": 2.75, "neighbours": 2, "J_meV": 1.2}, {"pair": "F–F", "distance_Å": 2.84, "neighbours": 1, "J_meV": -0.15}, {"pair": "F–F", "distance_Å": 3.4, "neighbours": 4, "J_meV": -0.16}, {"pair": "F–F", "distance_Å": 3.77, "neighbours": 2, "J_meV": -2.2}, {"pair": "F–F", "distance_Å": 3.77, "neighbours": 1, "J_meV": 1.8}, {"pair": "F–F", "distance_Å": 4.75, "neighbours": 2, "J_meV": -0.5}, {"pair": "F–F", "distance_Å": 5.14, "neighbours": 4, "J_meV": 0.8}]}, "ground_state": {"method": "r²SCAN", "program": "dft", "energy_above_hull_meV_per_atom": 96, "magnetic_order": "ferromagnetic", "kind_of_order_is_decided_in_this_method": false}, "notes_on_the_results": {"notes": ["No d or f shell in it has a moment of over 0.25 μB, so the model takes the atoms with the largest moments for its spins. Such moments needn't act as rigid spins, so its temperatures may be far off.", "An oxide or a halide without a gap is often a false metal, whose couplings can be far from the real crystal's.", "In this calculation it is a metal.", "All of one atom's couplings add up to: F +41.6 meV. The model fades them out between 12 and 24 Å, and each sum is of the faded ones, though the chief couplings are given whole.", "In the model this order is stable against every small turn, so no spiral, canting or other order lies lower.", "Moments this small change their size as they turn, which the model leaves out, so the temperatures may be wrong by a factor of two or more.", "The magnons are from linear spin-wave theory without anisotropy. Their stiffness is the geometric mean of three principal values that run from 76 to 680 meV Å². The higher magnons would be broadened by the electrons' spin flips. The model holds these small moments at a fixed size, so its magnons may be far off.", "The response is on a k-mesh of 1,000 points, with a smearing of 0.1 eV.", "A metal's distant couplings converge slowly. In our test on 142 metals of up to 16 atoms, by the force theorem, a k-mesh 1.5 times as fine, with the couplings faded out by 36 Å, changed the mean-field temperature by a median 1%. It changed those stiffnesses and magnon speeds that we would give as values by a median 3%, and one in ten by over 14%, and it reversed the order's stability against small turns in 9 of the metals.", "The remaining notes are on the crystal's structure and ground state.", "The magnetic order is undecided, since the lowest states are too close to rank with confidence.", "The crystal's carriers and moments are those of holes in its anions' p bands. A functional without exact exchange spreads such holes too far, and so can a hybrid on the same symmetric structure. A real crystal would probably trap them, on single anions or in bonds between two, and not be a magnetic metal."]}, "run_times": {"this_property": ["r²SCAN single point (8 atoms, 175 k-points, spin-polarised, light settings): 10 s on 4 vCPUs (AMD EPYC).", "r²SCAN single point with exchange couplings (8 atoms, 10×10×10 k-mesh, spin-polarised): 4.2 min on 8 vCPUs (Intel Xeon).", "UppASD, classical Heisenberg Monte Carlo temperature scan with the model's ground state and spin waves (6 spins and 9,171 couplings per cell, supercells of some thousands of spins): 6.1 min on 2 vCPUs (AMD EPYC).", "Together these used 47 vCPU-minutes."]}}